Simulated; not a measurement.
{"formula": "Sc6AuZn5", "space_group": "Cmmm", "property": "Bader charges", "method": {"name": "r²SCAN, with Bader's analysis of the density", "program": "our DFT code", "known_error": "In our tests on over 100 crystals, our DFT code's and VASP's mean charges of an element differed by 0.01 e in the median, and by about 0.3 e at most, in perchlorates, where our DFT code's match a calculation with all the electrons."}, "notes": ["Sites are numbered by element in the order of the structure's list, and are given only where an element's atoms differ by 0.05 e or more.", "A Bader charge is not an oxidation state: in a salt it's usually smaller, and in an alloy it also counts how the atoms share the space.", "Our own script averages the atoms' charges, and gives any maximum of the density on a bond between two like atoms of a non-metal or metalloid to those atoms.", "Electrons between the atoms, as in an electride, count as an atom's unless the density has a maximum there.", "The values leave out spin–orbit coupling."], "values": {"mean_charges_e": {"Sc": 1.49, "Au": -2.16, "Zn": -1.35}, "charges_of_unlike_sites_e": {"Zn1": -1.3, "Zn2": -1.28, "Zn3": -1.45}, "mean_basin_volumes_Å3": {"Sc": 12.0, "Au": 30.7, "Zn": 24.0}}, "structure": {"cell": {"a": 4.729, "b": 14.184, "c": 6.654}, "sites": [["Sc", "4k", 0, 0, 0.2508], ["Sc", "8n", 0, 0.3331, 0.2516], ["Au", "2b", 0.5, 0, 0], ["Zn", "2c", 0.5, 0, 0.5], ["Zn", "4i", 0, 0.1712, 0], ["Zn", "4j", 0, 0.1673, 0.5]], "relaxed_in": "r²SCAN", "starting_structure": "a calculated one from the Alexandria database"}, "ground_state": {"method": "r²SCAN", "program": "our DFT code", "energy_above_hull_meV_per_atom": 0, "magnetic_order": "none"}, "run_times": {"this_property": ["Our DFT code, r²SCAN single point with Bader charges (12 atoms, 384 k-points): 47 s on 4 vCPUs (AMD EPYC)."]}}